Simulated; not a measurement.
{"title": "Electromigration barriers: the Si vacancy on RuSi(110)", "crystal": {"formula": "RuSi", "structure": "CsCl type", "space group": "Pm-3m (221)", "r²SCAN conventional cell's edges in Å, and its angles": [2.914, 2.914, 2.914, 90.0, 90.0, 90.0]}, "face": "An ideal cut, bare and relaxed, with no search for a reconstruction or segregation. It has Ru and Si outermost. Of the 5 densest lattice planes that were compared, this has the lowest r²SCAN surface energy, as the mean of a cut's two sides.", "method": "Plane-wave PAW DFT, in a periodic slab of 80 atoms, 8.3 Å thick, with its lowest layers held, about 15 Å of vacuum and a dipole correction, at the perfect crystal's lattice at 0 K, with no spin–orbit coupling or zero-point energy. The learned potential PET-MAD proposed the starting structures, and gives none of the values. Structures and vibrations are r²SCAN's, without spin, with 0.25 eV of Gaussian smearing and k-points about 0.21 Å⁻¹ apart. Energies are single points on an interpolated mesh that is twice as fine, extrapolated from 0.15 eV of smearing to none, each with a search for lower electronic and magnetic states at 0.31 Å⁻¹. PBEsol and RPBE take those structures, scaled to their own volumes of the crystal. The smooth cutoff's middle is 450 eV in r²SCAN and 360 eV in the others.", "lab_check": "This method missed its lab check. The main method differed from 11 measured barriers of a metal's own adatom, on faces of Al, Cu, Ir, Rh and W, by 22% on average (9 too high), and gave no value for 1 more. Our limit for passing is 20%. Vacancies, formation energies and compounds' faces are unchecked.", "our_tests": "In r²SCAN, on pure metals, larger slabs moved 47 defects' easiest barriers on average by 5% of their mean size (0.29 eV at most, and 8 by over 10%), their formation energies by 10% (0.22 eV, and 22), and 39 activation energies by 4% (0.28 eV, and 7). Denser k-points moved barriers and activation energies by under 1% on average, and δD's prefactor by up to twofold. Compounds' faces weren't tested so. A search can miss a lower form or route. ", "about": "As this defect travels it carries 1 Si atom the other way. A migration barrier is the highest saddle of the lowest route found on which the defect advances without end, over the lowest form that has the same atoms, which needn't lie on that route. How much it carries depends on its number too, so the activation energy adds its formation energy, with atoms taken from or given to the bulk. That is an effective energy at 300 °C, with the chemical potentials that the bulk's single defects set at the exact composition. δD is its number per area in equilibrium, with its vibrations' entropy, times its diffusion coefficient and an atom's volume, on a terrace with no steps or thermal expansion. Neither δD nor the activation energy is given where it forms for under 0.15 eV in this slab, since a face with so cheap a defect wouldn't stay as it was cut. Rates are from classical harmonic transition-state theory, with the forms in equilibrium with each other, and are poor for barriers under about 0.15 eV. All methods use r²SCAN's vibrations of all the free atoms, in which any mode under 0.7 THz counts as that, but for a saddle's unstable one. Diffusion is that of a walk on the listed hops. A hop with no prefactor of its own takes that of r²SCAN's limiting one, and a form with no vibrations of its own takes the entropy of r²SCAN's lowest. The walk's count of parallel paths can be threefold off. The temperatures stand for a working chip, an accelerated test and the hottest step in making its wiring, at zero pressure. The current's force isn't calculated here. Lengths are in Å, volumes in Å³, charges in e and moments in μB. Bader charges are rough, and are left out where the program found their basins unstable.", "search": {"about": "The potential tried hops of near atoms of either element into an empty site, and of two in a chain where one alone fell back. The defect had to stay within about 5 Å across, with at most three further misplaced atoms or empty sites, and no deeper than 1.6 Å. It sought no saddle over 7 eV. r²SCAN screened the likely hops by single points, and refined the lowest routes by climbing-image elastic bands.", "on the potential": {"forms": 5, "elastic bands": 21}, "in r²SCAN": {"single points": 4, "relaxations": 2, "elastic bands": 3}}, "supercell": [[5.8275, -8.2413, 0.0], [5.8275, 8.2413, 0.0], [0.0, 0.0, 23.0]], "top layers of the clean face, in r²SCAN": {"Si": {"mean Bader charge": 0.44}, "Ru": {"mean Bader charge": -0.71}}, "forms, with energies over each method's lowest": [{"form": 1, "energy, eV": {"r²SCAN": 0.0, "PBEsol": 0.0, "RPBE": 0.0}, "in r²SCAN": {"parts": [{"part": "Si vacancy", "site's depth under the top": 0.0, "neighbours": {"Ru": "6 at 2.63", "Si": "4 at 2.85"}, "neighbours in the perfect cell": {"Ru": "4 at 2.53, 2 at 2.60", "Si": "4 at 2.91"}, "neighbours' mean Bader charges": {"Ru": -0.74, "Si": 0.6}}], "structure": {"elements, in order": "Si16Ru16Si23Ru24", "positions": [[1.4569, 2.0603, 6.5], [1.4569, 0.0, 8.5603], [4.3706, -2.0603, 6.5], [4.3706, -4.1207, 8.5603], [4.3706, 2.0603, 6.5], [4.3706, 0.0, 8.5603], [4.3706, 6.181, 6.5], [4.3706, 4.1207, 8.5603], [7.2844, -2.0603, 6.5], [7.2844, -4.1207, 8.5603], [7.2844, 2.0603, 6.5], [7.2844, 0.0, 8.5603], [1.4569, -2.0603, 6.5], [7.2844, 4.1207, 8.5603], [4.3706, -6.181, 6.5], [10.1981, 0.0, 8.5603], [0.0, 0.0, 6.5], [5.8275, -6.181, 8.5603], [2.9138, -4.1207, 6.5], [2.9138, -2.0603, 8.5603], [2.9138, 0.0, 6.5], [2.9138, 2.0603, 8.5603], [2.9138, 4.1207, 6.5], [8.7413, -2.0603, 8.5603], [5.8275, -4.1207, 6.5], [5.8275, -2.0603, 8.5603], [5.8275, 0.0, 6.5], [5.8275, 2.0603, 8.5603], [5.8275, 4.1207, 6.5], [5.8275, 6.181, 8.5603], [8.7413, 0.0, 6.5], [8.7413, 2.0603, 8.5603], [1.4565, 2.0604, 10.6143], [1.4571, 0.0377, 12.7716], [4.3703, -2.0602, 10.6081], [4.3641, -4.1106, 12.7224], [4.373, -2.0602, 14.7759], [4.3466, 2.0604, 10.642], [4.3771, -0.0095, 12.7223], [4.2988, 2.061, 14.7161], [4.3703, 6.181, 10.6081], [4.3773, 4.1302, 12.7224], [4.3727, 6.1805, 14.7758], [7.2844, -2.0533, 10.6205], [7.2844, -4.1585, 12.7709], [7.2823, -2.0192, 14.7384], [7.2841, 2.0604, 10.612], [7.2844, 0.0037, 12.7197], [7.2877, 2.0603, 14.7556], [1.4569, -2.0673, 10.6205], [7.2843, 4.1172, 12.7197], [1.4553, -2.0998, 14.7385], [4.3945, -6.181, 10.6413], [10.1916, -0.0101, 12.7223], [4.4396, -6.1804, 14.7169], [0.0056, -0.0099, 10.5938], [5.8118, -6.1811, 12.6048], [-0.0352, -0.1004, 14.63], [2.917, -4.133, 10.5887], [2.9141, -2.0845, 12.5976], [2.9009, -4.1376, 14.6551], [2.908, -0.009, 10.5935], [2.9285, 2.0604, 12.6056], [2.9498, -0.102, 14.6303], [2.9081, 4.1297, 10.5935], [8.7416, -2.0362, 12.5978], [2.9487, 4.2225, 14.6301], [5.8331, -4.1107, 10.5938], [5.8263, -2.0353, 12.5988], [5.7931, -4.0203, 14.63], [5.8245, 0.0116, 10.5885], [5.8303, 2.0605, 12.622], [5.8406, 0.0205, 14.6553], [5.8244, 4.1092, 10.5884], [5.8263, 6.1562, 12.5987], [5.841, 4.101, 14.6553], [8.7444, 0.0123, 10.5887], [8.7376, 2.0604, 12.6229], [8.7287, 0.0171, 14.6551]]}}}, {"form": 2, "energy, eV": {"r²SCAN": 1.59, "PBEsol": 1.88, "RPBE": 1.49}, "in r²SCAN": {"parts": [{"part": "Si vacancy", "site's depth under the top": 0.0}, {"part": "Si vacancy", "site's depth under the top": 0.0}, {"part": "Si adatom", "height over the top": 1.56, "straight beneath": "Si, 3.5 down", "neighbours": {"Ru": "2 at 2.25"}}], "the parts' distances from each other": [4.12, 2.59, 2.58]}}], "hops, with energies likewise": [{"hop": 1, "from form": 1, "to form": 1, "moves": ["Si goes 2.77 Å, from Si's site to Si's site"], "saddle, eV": {"r²SCAN": 0.66, "PBEsol": 0.78, "RPBE": 0.67}, "r²SCAN Vineyard prefactor from form 1, THz": 2.4}, {"hop": 2, "from form": 1, "to form": 2, "moves": ["Si goes 2.64 Å, from Si's site to off the sites"], "saddle, eV": {"r²SCAN": 1.75, "PBEsol": 1.95, "RPBE": 1.64}, "r²SCAN Vineyard prefactor from form 1, THz": 9.0}], "directions": {"along [001]": {"the hops in one period of r²SCAN's route, each in some orientation and sense": [1], "limiting hop": {"r²SCAN": 1, "PBEsol": 1, "RPBE": 1}, "migration barrier, eV": {"r²SCAN": 0.66, "PBEsol": 0.78, "RPBE": 0.67, "spread": "0.12 eV, or 17% of their mean size"}, "activation energy, with its formation, eV": {"r²SCAN": 3.12, "PBEsol": 3.29, "RPBE": 2.83, "spread": "0.46 eV, or 15% of their mean size"}, "rates": {"r²SCAN unstable mode, i THz": 0.6, "r²SCAN Vineyard prefactor from form 1, in the fixed cell, THz": 2.4, "log10 of the passages over one such saddle each way, per second, over the number of defects in the lowest form": {"100 °C": {"r²SCAN": 3.5, "PBEsol": 1.9, "RPBE": 3.4, "spread": 1.6}, "300 °C": {"r²SCAN": 6.6, "PBEsol": 5.6, "RPBE": 6.5, "spread": 1.0}, "400 °C": {"r²SCAN": 7.5, "PBEsol": 6.6, "RPBE": 7.4, "spread": 0.9}}}, "log10 of the defect's own diffusion coefficient at 300 °C, in cm²/s": {"r²SCAN": -8.4, "PBEsol": -9.5, "RPBE": -8.6}, "log10 of δD, in cm³/s": {"100 °C": {"r²SCAN": -52.2, "PBEsol": -54.4, "RPBE": -48.3, "spread": 6.1}, "300 °C": {"r²SCAN": -37.5, "PBEsol": -38.9, "RPBE": -34.9, "spread": 4.0}, "400 °C": {"r²SCAN": -33.4, "PBEsol": -34.6, "RPBE": -31.2, "spread": 3.4}}, "limiting saddle, in r²SCAN": {"moving atoms": [{"element": "Si", "off the straight line": 0.48, "neighbours": {"Ru": "2 at 2.31, 1 at 2.57"}, "Bader charge": 0.51}], "structure": {"elements, in order": "Si16Ru16Si23Ru24", "positions": [[1.4569, 2.0603, 6.5], [1.4569, 0.0, 8.5603], [4.3706, -2.0603, 6.5], [4.3706, -4.1207, 8.5603], [4.3706, 2.0603, 6.5], [4.3706, 0.0, 8.5603], [4.3706, 6.181, 6.5], [4.3706, 4.1207, 8.5603], [7.2844, -2.0603, 6.5], [7.2844, -4.1207, 8.5603], [7.2844, 2.0603, 6.5], [7.2844, 0.0, 8.5603], [1.4569, -2.0603, 6.5], [7.2844, 4.1207, 8.5603], [4.3706, -6.181, 6.5], [10.1981, 0.0, 8.5603], [0.0, 0.0, 6.5], [5.8275, -6.181, 8.5603], [2.9138, -4.1207, 6.5], [2.9138, -2.0603, 8.5603], [2.9138, 0.0, 6.5], [2.9138, 2.0603, 8.5603], [2.9138, 4.1207, 6.5], [8.7413, -2.0603, 8.5603], [5.8275, -4.1207, 6.5], [5.8275, -2.0603, 8.5603], [5.8275, 0.0, 6.5], [5.8275, 2.0603, 8.5603], [5.8275, 4.1207, 6.5], [5.8275, 6.181, 8.5603], [8.7413, 0.0, 6.5], [8.7413, 2.0603, 8.5603], [1.4685, 2.0603, 10.6376], [1.4515, 0.0165, 12.7512], [4.3677, -2.0673, 10.6124], [4.3683, -4.1222, 12.727], [4.435, -2.126, 14.757], [4.3593, 2.0603, 10.6375], [4.3762, 0.0166, 12.7517], [2.9095, 2.0604, 15.1929], [4.3677, 6.1879, 10.6124], [4.3762, 4.104, 12.7514], [4.4349, 6.2471, 14.7572], [7.2875, -2.0535, 10.6123], [7.279, -4.1372, 12.7514], [7.2206, -1.995, 14.7572], [7.2691, 2.0603, 10.6274], [7.287, 0.0014, 12.7269], [7.2345, 2.0604, 14.7151], [1.46, -2.0672, 10.6123], [7.2869, 4.1192, 12.727], [1.3928, -2.1261, 14.7572], [4.386, -6.181, 10.6273], [10.1958, 0.0016, 12.7269], [4.4206, -6.1811, 14.7153], [0.0075, -0.0103, 10.5828], [5.7982, -6.181, 12.5811], [-0.0081, -0.0327, 14.6378], [2.9138, -4.1522, 10.5737], [2.9139, -2.1188, 12.5752], [2.9139, -4.1436, 14.667], [2.9139, -0.0012, 10.6061], [2.9137, 2.0603, 12.6208], [2.9135, -0.1765, 14.6319], [2.9138, 4.1219, 10.6061], [8.7414, -2.0019, 12.5752], [2.9138, 4.2972, 14.6319], [5.8349, -4.1104, 10.5828], [5.8276, -2.0605, 12.5973], [5.8192, -4.0879, 14.6379], [5.8203, -0.0104, 10.5829], [5.8569, 2.0602, 12.5813], [5.8363, -0.0335, 14.6378], [5.8202, 4.131, 10.5829], [5.8277, 6.1811, 12.5974], [5.8358, 4.1539, 14.6377], [8.7414, 0.0316, 10.5737], [8.7413, 2.0605, 12.6302], [8.7415, 0.0231, 14.6669]]}}}, "across [001]": {"the hops in one period of r²SCAN's route, each in some orientation and sense": [2, 2], "limiting hop": {"r²SCAN": 2, "PBEsol": 2, "RPBE": 2}, "migration barrier, eV": {"r²SCAN": 1.75, "PBEsol": 1.95, "RPBE": 1.64, "spread": "0.31 eV, or 17% of their mean size"}, "activation energy, with its formation, eV": {"r²SCAN": 4.22, "PBEsol": 4.46, "RPBE": 3.8, "spread": "0.65 eV, or 16% of their mean size"}, "rates": {"r²SCAN unstable mode, i THz": 3.7, "r²SCAN Vineyard prefactor from form 1, in the fixed cell, THz": 9.0, "log10 of the passages over one such saddle each way, per second, over the number of defects in the lowest form": {"100 °C": {"r²SCAN": -10.7, "PBEsol": -13.4, "RPBE": -9.2, "spread": 4.2}, "300 °C": {"r²SCAN": -2.4, "PBEsol": -4.2, "RPBE": -1.5, "spread": 2.7}, "400 °C": {"r²SCAN": -0.2, "PBEsol": -1.6, "RPBE": 0.7, "spread": 2.3}}}, "log10 of the defect's own diffusion coefficient at 300 °C, in cm²/s": {"r²SCAN": -17.5, "PBEsol": -19.3, "RPBE": -16.6}, "log10 of δD, in cm³/s": {"100 °C": {"r²SCAN": -66.4, "PBEsol": -69.7, "RPBE": -60.9, "spread": 8.8}, "300 °C": {"r²SCAN": -46.5, "PBEsol": -48.7, "RPBE": -42.9, "spread": 5.8}, "400 °C": {"r²SCAN": -41.0, "PBEsol": -42.8, "RPBE": -38.0, "spread": 4.8}}, "limiting saddle, in r²SCAN": {"moving atoms": [{"element": "Si", "off the straight line": 0.37, "neighbours": {"Ru": "2 at 2.28"}, "Bader charge": 0.59}], "structure": {"elements, in order": "Si16Ru16Si23Ru24", "positions": [[1.4569, 2.0603, 6.5], [1.4569, 0.0, 8.5603], [4.3706, -2.0603, 6.5], [4.3706, -4.1207, 8.5603], [4.3706, 2.0603, 6.5], [4.3706, 0.0, 8.5603], [4.3706, 6.181, 6.5], [4.3706, 4.1207, 8.5603], [7.2844, -2.0603, 6.5], [7.2844, -4.1207, 8.5603], [7.2844, 2.0603, 6.5], [7.2844, 0.0, 8.5603], [1.4569, -2.0603, 6.5], [7.2844, 4.1207, 8.5603], [4.3706, -6.181, 6.5], [10.1981, 0.0, 8.5603], [0.0, 0.0, 6.5], [5.8275, -6.181, 8.5603], [2.9138, -4.1207, 6.5], [2.9138, -2.0603, 8.5603], [2.9138, 0.0, 6.5], [2.9138, 2.0603, 8.5603], [2.9138, 4.1207, 6.5], [8.7413, -2.0603, 8.5603], [5.8275, -4.1207, 6.5], [5.8275, -2.0603, 8.5603], [5.8275, 0.0, 6.5], [5.8275, 2.0603, 8.5603], [5.8275, 4.1207, 6.5], [5.8275, 6.181, 8.5603], [8.7413, 0.0, 6.5], [8.7413, 2.0603, 8.5603], [1.4569, 2.0622, 10.6243], [1.4569, 0.0404, 12.7623], [4.3901, -2.0568, 10.6318], [4.3344, -4.1136, 12.6669], [4.421, -2.0322, 14.7189], [4.3412, 2.0585, 10.6388], [4.3712, 0.0002, 12.7307], [4.2964, 2.0266, 14.7283], [4.3512, 6.1845, 10.6318], [4.407, 4.1277, 12.6669], [4.3203, 6.2092, 14.7189], [7.2844, -2.0553, 10.6245], [7.2845, -4.126, 12.8595], [7.2844, -3.1369, 16.0615], [7.2844, 2.0559, 10.6136], [7.2844, -0.0524, 12.7601], [7.2844, 2.1291, 14.7084], [1.4569, -2.0624, 10.61], [7.2844, 4.1165, 12.699], [1.457, -2.1263, 14.7457], [4.4001, -6.1828, 10.6388], [10.1977, 0.0002, 12.7307], [4.445, -6.2147, 14.7283], [0.0039, -0.0048, 10.5938], [5.8127, -6.1694, 12.6144], [-0.0144, -0.1266, 14.6386], [2.9159, -4.1252, 10.5764], [2.9008, -2.0799, 12.5925], [2.9072, -4.1228, 14.6357], [2.9099, -0.0048, 10.5938], [2.9287, 2.0719, 12.6144], [2.9283, -0.1265, 14.6386], [2.9035, 4.122, 10.5837], [8.7689, -2.0555, 12.5933], [3.0031, 4.1643, 14.6782], [5.8378, -4.1193, 10.5837], [5.7999, -2.0555, 12.5933], [5.7383, -4.077, 14.6782], [5.8285, 0.0082, 10.5875], [5.8325, 2.0678, 12.5973], [5.8306, 0.1111, 14.6489], [5.8254, 4.1161, 10.5764], [5.8406, 6.1615, 12.5925], [5.8342, 4.1186, 14.6357], [8.7403, 0.0082, 10.5875], [8.7364, 2.0678, 12.5972], [8.7383, 0.1111, 14.6489]]}}}}, "for reference, copper's vacancy on (111), calculated alike": {"migration barrier, eV": {"r²SCAN": 0.74, "PBEsol": 0.75, "RPBE": 0.63}, "activation energy, with its formation, eV": {"r²SCAN": 1.61, "PBEsol": 1.68, "RPBE": 1.35}}, "run_times": ["r²SCAN relaxation of the crystal, and its stresses in each functional, in the DFT code (2 atoms): 18 s on 16 vCPUs (AMD EPYC).", "r²SCAN relaxation of the clean face in the DFT code (10 atoms): 8 s on 16 vCPUs (AMD EPYC).", "r²SCAN relaxation, 2 runs (79 to 80 atoms): 28 to 62 s each on 16 vCPUs (AMD EPYC).", "r²SCAN single point, with a search for lower electronic states, in the DFT code (80 atoms): 358 s on 16 vCPUs (AMD EPYC).", "PBEsol single point, with a search for lower electronic states, in the DFT code (80 atoms): 142 s on 16 vCPUs (AMD EPYC).", "RPBE single point, with a search for lower electronic states, in the DFT code (80 atoms): 169 s on 16 vCPUs (AMD EPYC).", "r²SCAN vibrations in the DFT code, 4 runs (79 to 80 atoms): 25 to 189 s each on one H200.", "search for forms and paths on a learned potential (79 atoms): 450 s on 16 vCPUs (AMD EPYC).", "r²SCAN single points on proposed structures in the DFT code (79 atoms): 145 s on 16 vCPUs (AMD EPYC).", "r²SCAN climbing-image elastic band in the DFT code, 3 runs (79 atoms): 37 to 50 s each on one H200.", "r²SCAN relaxation (79 atoms): 8 s on one H200.", "r²SCAN single point, with a search for lower electronic states, in the DFT code, 4 runs (79 atoms): 18 to 21 s each on one H200.", "PBEsol single point, with a search for lower electronic states, in the DFT code, 4 runs (79 atoms): 14 to 18 s each on one H200.", "RPBE single point, with a search for lower electronic states, in the DFT code, 4 runs (79 atoms): 12 to 22 s each on one H200."]}